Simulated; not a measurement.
{"formula": "CoB", "space_group": "I4_1/amd", "property": "optical response and colour of a metal", "method": {"name": "r²SCAN", "program": "dft", "known_error": "In our tests on 21 metals, its reflectance near 633 nm missed the measured one by 4 percentage points in the median, but by 19 to 28 in copper, TiN and AuAl₂, and in an earlier test by 38 in VN."}, "notes": ["The spectrum is that of independent particles, without local fields or spin–orbit coupling. The free electrons' damping isn't calculated, but taken as 0.1 eV. The transitions between bands are smeared by 0.1 eV, and their lifetimes, which would smooth peaks and dips, are left out.", "A reflectance is a flat surface's at normal incidence, and the colour is that of its mirror reflection in daylight. They and ε are means over polarisations. The film is free-standing and has that mean ε, and the sunlight is AM1.5G. The sphere is far smaller than the wavelength, and a value for a range is a mean over photon energy.", "These are the figures of the magnetic order that is given, and can change much with that order. The plasma energy and colour can be far off if the moments are false.", "The lowest plasmon is taken as the first energy at which ε₁ rises through zero with an ε₂ under 2, or under 5 if that zero is sharp.", "The remaining notes are on the crystal's structure and ground state.", "r²SCAN puts the magnetic metals Cr, Fe and Co too low in energy beside many of their compounds, so one that has been made can seem unstable, most of all where that element is among its competing phases."], "caution": "The crystal's structure or ground state is in some doubt; see the notes after the results.", "values": {"unscreened_plasma_energy_of_free_electrons_eV": 3.16, "least_unscreened_plasma_energy_over_polarisations_eV": 2.17, "polarisation_of_plasmon_and_onset": "across c", "lowest_plasmon_eV": null, "interband_onset_eV": null, "reflectance_percent": {"450 nm": 48, "550 nm": 61, "633 nm": 61, "650 nm": 60}, "permittivity_at_633_nm": {"ε1": 1.5, "ε2": 33}, "interband_ε2": {"0.5 eV": 28, "0.75 eV": 25, "1 eV": 30, "1.25 eV": 33, "1.5 eV": 31, "2 eV": 32, "3 eV": 11, "5 eV": 10}, "colour_CIELAB": {"L*": 82, "a*": -3, "b*": 11, "C*": 11}, "sunlight_absorbed_by_an_opaque_piece_percent": 44, "daylight_through_a_10_nm_film_percent": 18, "width_of_hyperbolic_range_eV": 0.0, "absorption_of_a_small_sphere_in_water_um2_per_um3": {"400 to 700 nm": 16, "700 to 1350 nm": 3.3}, "mean_interband_ε2_from_800_to_2500_nm": 30}, "structure": {"origin_choice": 2, "cell": {"a": 2.933, "c": 14.265}, "sites": [["Co", "8e", 0, 0.25, 0.0698], ["B", "8e", 0, 0.25, 0.2135]], "relaxed_in": "r²SCAN", "starting_structure": "a guess, made by putting other elements into another crystal's structure, and relaxing or resizing it with learned potentials"}, "ground_state": {"method": "r²SCAN", "program": "dft", "energy_above_hull_meV_per_atom": 36, "magnetic_order": "ferromagnetic", "kind_of_order_is_decided_in_this_method": false}, "notes_on_the_results": {"notes": ["The free electrons' plasma energy is 3.16 eV (3.6 across c and 2.2 along c). The plasmon is given for light polarised across c, where the crystal conducts best. That polarisation's ε₁ first rises through zero at 0.65 eV, but with an ε₂ of 24 that is too damped to count as a plasmon. That polarisation has no plasmon up to 24 eV.", "Up to 8 eV, the mean ε₂ of the transitions between bands has local peaks of 35 at 1.2 eV, 13 at 4.4 eV and 8.3 at 7.6 eV. For light polarised across c, the ε₂ of the transitions between bands is already over 1 at 0.3 eV, the lowest energy that is looked at, so no onset is given.", "At 633 nm, by axis, ε is 4.7 + 35i across c and −4.8 + 29i along c. Depending on the polarisation, it reflects 60% across c and 63% along c, a contrast of 2 points by the unrounded values.", "Between 0.5 and 5 eV, a small sphere of it in water absorbs with its most prominent peak at 3.05 eV, where its cross-section for each volume is 30 μm² per μm³ and ε is −0.26 + 6.6i for the polarisation that absorbs most. By 5 eV that cross-section has risen further, to 48. The sphere's plasmon needs ε₁ near −3.5 and a small ε₂.", "From 5.62 eV to 7.34 eV, ε₁ is negative for one polarisation and positive for another, and that is the widest of several such stretches. But to count as hyperbolic it has to be larger in size than ε₂ in both, and no such range is 0.05 eV wide. Within that stretch it comes nearest at 6.64 eV, where ε is 2.8 + 7.5i across c and −2.5 + 7.1i along c.", "The remaining notes are on the crystal's structure and ground state.", "The crystal lies 36 meV per atom above another structure of this formula, a measured one (COD 9008945) in space group Pnma.", "The magnetic order is undecided, since the lowest states are too close to rank with confidence. DFT often gives a metal weak moments that the real one lacks, so this one's may not be real."]}, "run_times": {"this_property": ["r²SCAN single point with independent-particle optics (8 atoms, 1,600 k-points, 44 empty bands, k·p interpolation between the k-points, spin-polarised): 8.3 min on 4 vCPUs (AMD EPYC)."]}}